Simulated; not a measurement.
{"formula": "AgCrSnS4", "space_group": "Imma", "property": "lattice thermal conductivity", "of": {"temperature_K": 600}, "method": {"name": "the phonons' Boltzmann equation with three-phonon, four-phonon and isotope scattering but none by spins, and wave-like tunnelling between branches, on forces from r²SCAN", "program": "The DFT code, phono3py 4.13 and FourPhonon 1.3, with our own scripts for the force constants", "known_error": "In our test of r²SCAN near 300 K on 44 crystals that are bonded in three dimensions, it lay typically 13% above single crystals' measured values and 50% above polycrystals', and one in ten was off by a factor of 2. None of those was a metal or a magnet, or held hydrogen."}, "notes": ["The crystal is taken as perfectly ordered, and any mixing of its elements on one kind of site, as in a solid solution, would usually lower the conductivity, and greatly if their masses differ widely.", "The conductivity is a mean over directions, for the perfect lattice as it is at 0 K, whether or not that survives to this temperature.", "The force constants were fitted to the forces in 50 randomly displaced supercells, with Born charges found by perturbation theory with PBEsol+U, on the crystal as relaxed in that, with a U of 2.8 eV on Cr.", "The forces are those of the antiferromagnetic state that was calculated, at 0 K. Heat that the spins carry is left out, and so is their scattering of phonons. That scattering would lower the lattice's part, above all where the spins are disordered. In our test at 300 K, MnF₂, MnO and MnTe, and NiO and Fe₂O₃ with a U, came out at 0.7 to 1.4 times their measured conductivities, but Cr₂O₃ at 3.4 times.", "The strongest bonds set the cubic forces' share, which says little of a loosely held atom.", "The carriers' medians are weighted by the heat that each mode carries, and that of the free path needn't be the product of the other two. These medians follow whichever modes still carry the heat, so more scattering can raise them.", "Branches are counted from the lowest at each wavevector.", "The phonons' mesh has 630 wavevectors, and a listed mode's share of the heat is that of all its equivalent wavevectors together. The modes nearest Γ also stand for the longer waves that the mesh misses, so their shares, and those of the lowest frequencies, depend on the mesh. The four-phonon rates are sampled at random, so the lifetime and share of a mode that is scattered mostly that way can be far off.", "Tunnelling between branches is in the conductivity, and is left out of the shares of the heat and of the medians.", "An element's sites are numbered in the order in which the structure lists them.", "The heat capacity and the diffusivity too are the vibrations' alone.", "Wavevectors q are in the reciprocal axes of the conventional cell.", "The values leave out spin–orbit coupling.", "The remaining notes are on the crystal's structure and ground state.", "r²SCAN can choose the wrong magnetic order, or give one to a crystal that really has none."], "caution": "The crystal's structure or ground state is in some doubt; see the notes after the results.", "values": {"conductivity_W_per_m_K": 1.8, "conductivity_by_axis_W_per_m_K": {"a": 1.9, "b": 1.9, "c": 1.7}, "isotopically_pure_conductivity_W_per_m_K": 1.8, "conductivity_in_100_nm_grains_W_per_m_K": 1.3, "conductivity_by_axis_within_one_100_nm_grain_W_per_m_K": {"a": 1.4, "b": 1.4, "c": 1.1}, "frequency_below_which_heat_is_carried_in_100_nm_grains_cm-1": {"50%": 48, "90%": 205}, "percent_of_heat_by_the_lowest_three_branches_in_100_nm_grains": 61, "lattice_thermal_diffusivity_mm2_per_s": 0.93, "isochoric_heat_capacity_MJ_per_m3_K": 1.96, "heat_carriers": {"median_free_path_nm": 25, "median_speed_km_per_s": 2.3, "median_lifetime_ps": 11, "percent_of_heat_capacity_that_carries_half_the_heat": 0.52}, "frequency_below_which_heat_is_carried_cm-1": {"50%": 38, "90%": 142}, "percent_of_heat_by_frequency_cm-1": {"0 to 25": 29, "25 to 50": 37, "50 to 75": 8, "75 to 100": 5, "100 to 125": 7, "125 to 150": 4, "150 to 175": 1, "175 to 200": 1, "200 to 225": 3, "over 225": 4}, "percent_of_heat_by_branch": {"1": 23, "2": 31, "3": 17, "4": 1, "5": 1, "6": 0, "7 to 42": 25}, "modes_that_carry_the_most_heat": [{"branch": 2, "at": "q = (0, 0, 1/5)", "equivalent_wavevectors": 2, "frequency_cm-1": 19, "speed_km_per_s": 2.7, "lifetime_ps": 71, "percent_of_heat": 3.1}, {"branch": 2, "at": "q = (1/9, 0, 0)", "equivalent_wavevectors": 2, "frequency_cm-1": 15, "speed_km_per_s": 2.8, "lifetime_ps": 91, "percent_of_heat": 3.0}, {"branch": 3, "at": "q = (0, 0, 1/5)", "equivalent_wavevectors": 2, "frequency_cm-1": 30, "speed_km_per_s": 4.6, "lifetime_ps": 23, "percent_of_heat": 2.9}, {"branch": 2, "at": "q = (0, 1/7, 0)", "equivalent_wavevectors": 2, "frequency_cm-1": 18, "speed_km_per_s": 2.8, "lifetime_ps": 59, "percent_of_heat": 2.7}, {"branch": 3, "at": "q = (1/9, 0, 0)", "equivalent_wavevectors": 2, "frequency_cm-1": 24, "speed_km_per_s": 4.6, "lifetime_ps": 29, "percent_of_heat": 2.6}, {"branch": 2, "at": "q = (1/9, 1/7, 1/5)", "equivalent_wavevectors": 8, "frequency_cm-1": 29, "speed_km_per_s": 2.6, "lifetime_ps": 22, "percent_of_heat": 2.4}, {"branch": 3, "at": "q = (0, 1/7, 0)", "equivalent_wavevectors": 2, "frequency_cm-1": 34, "speed_km_per_s": 5.2, "lifetime_ps": 15, "percent_of_heat": 2.3}, {"branch": 2, "at": "q = (1/9, 1/7, 0)", "equivalent_wavevectors": 4, "frequency_cm-1": 23, "speed_km_per_s": 2.6, "lifetime_ps": 37, "percent_of_heat": 2.2}], "heat_capacity_weighted_anharmonic_linewidth_percent_of_frequency": 3.7, "cubic_forces_at_classical_thermal_displacements_percent_of_harmonic": 25, "four_phonon_percent_of_heat_carrying_phonons_scattering": 18, "tunnelling_percent_of_conductivity": 12}, "structure": {"cell": {"a": 7.307, "b": 7.547, "c": 10.439}, "sites": [["Ag", "4e", 0, 0.25, 0.6419], ["Cr", "4c", 0.25, 0.25, 0.25], ["Sn", "4a", 0, 0, 0], ["S", "8h", 0, 0.0354, 0.2434], ["S", "8i", 0.2403, 0.25, 0.0166]], "relaxed_in": "r²SCAN", "starting_structure": "a calculated one from the Materials Project"}, "ground_state": {"method": "r²SCAN", "program": "dft", "energy_above_hull_meV_per_atom": 0, "magnetic_order": "antiferromagnetic"}, "notes_on_the_results": {"notes": ["The conductivity would be 23% higher without four-phonon scattering, and unchanged in the relaxation-time approximation.", "Our own correction for the longest sound waves, which phono3py's mesh samples poorly, gives 14% of the conductivity.", "The grains' walls are taken to scatter every phonon. The conductivity in grains includes 0.22 W/(m K) of tunnelling, which was calculated again with the walls' scattering added to the modes' widths. The values by axis within one grain include tunnelling.", "Tunnelling isn't calculated again for the mean values without four-phonon scattering and with one isotope of each element, but is held at 0.22 W/(m K).", "By the fitted force constants, the lowest optical mode at Γ is 71 cm⁻¹, moving the atoms mostly along a, with 98% of its kinetic energy on Ag; and the lowest mode of the waves that double the cell, at q = (0, 1/2, 1/2), is 42 cm⁻¹, moving the atoms mostly along a, with 43% of its kinetic energy on Ag, 28% on Sn and 21% on S (12% on S2). A mode can be low because its atoms are heavy, so these shares needn't show which atom is held most loosely.", "A separate calculation of its harmonic spectrum, by frozen waves, found no imaginary mode at its own wavevectors.", "The remaining notes are on the crystal's structure and ground state.", "Without a U, the gap in r²SCAN of a compound with moments on an open d shell can be several times too narrow."]}, "run_times": {"this_property": ["Drawing of randomly displaced supercells: 2 s on 4 vCPUs (AMD EPYC).", "r²SCAN single point, 54 runs (spin-polarised): from 29 s (84 atoms, 4 k-points) to 2.8 min (140 atoms, 9 k-points) on 16 vCPUs, summing to 64 min.", "PBEsol+U single point (28 atoms, 24 k-points, spin-polarised): 23 s on 4 vCPUs (AMD EPYC).", "PBEsol+U single point, 2 runs (28 atoms, spin-polarised): 17 s (96 k-points) and 18 s (72 k-points) on 16 vCPUs (AMD EPYC).", "PBEsol+U relaxation (28 atoms, 36 k-points, spin-polarised, 5 steps): 16 s on 16 vCPUs (AMD EPYC).", "PBEsol+U single point with band energies, 2 runs (28 atoms, 72 k-points, spin-polarised): 15 s (bands at 4 k-points) and 57 s (bands at 72 k-points) on 16 vCPUs (AMD EPYC).", "PBEsol+U DFPT permittivity and Born charges with their ground state (28 atoms, 72 k-points, 245-point k-mesh for the density and further k-points of its own for the field's response, spin-polarised): 8.0 min on 32 vCPUs (Intel Xeon).", "phono3py and FourPhonon, phonon Boltzmann transport with three-phonon scattering and randomly sampled four-phonon processes, after a fit of force constants to given forces (14 atoms, 630 three-phonon q-points): 4.0 min on 16 vCPUs (AMD EPYC).", "Together these used 23 vCPU-hours."]}}